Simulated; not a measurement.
{"formula": "CaAgF6", "space_group": "C2/m", "property": "refractive index and optical absorption", "method": {"name": "r²SCAN by independent particles, moved to HSE06's gap, without excitons, local fields, phonons or spin–orbit coupling", "program": "dft", "known_error": "We have no test on magnets, and in our tests on 54 other crystals with direct gaps over 1.2 eV, it missed the refractive index measured below the gap by 3% on average."}, "notes": ["The onsets share the error of HSE06's gap. We have no test on such magnets, and in our tests on 44 magnetic insulators of 3d metals HSE06 missed the measured gap by 0.7 eV on average.", "The remaining notes are on the crystal's structure and ground state.", "r²SCAN can choose the wrong magnetic order, or give one to a crystal that really has none."], "caution": "Some of these results are doubtful; see the notes after them.", "structure": {"cell": {"a": 6.376, "b": 6.102, "c": 5.697, "beta": 110.81}, "sites": [["Ag", "2a", 0, 0, 0], ["Ca", "2d", 0, 0.5, 0.5], ["F", "4i", 0.3045, 0, 0.031], ["F", "8j", 0.1107, 0.2072, 0.2983]], "relaxed_in": "r²SCAN", "starting_structure": "a calculated one from the Alexandria database"}, "values": {"refractive_index_at_long_wavelengths": 2.09, "electronic_permittivity": 4.43, "refractive_index_at_589_nm": 2.83, "refractive_index_at_589_nm_by_polarisation": {"at 14° from a": 2.06, "along b": 2.64, "at 35° from c": 3.79}, "birefringence_at_long_wavelengths": 0.52, "birefringence_at_589_nm": 1.73, "abbe_number": null, "onset_of_direct_absorption_at_1_per_μm_eV": 2.07, "onset_above_band_gap_eV": 0.09, "onset_of_direct_absorption_at_10_per_μm_eV": 2.26, "direct_absorption_at_589_nm_per_μm": 3.9, "efficiency_of_an_ideal_solar_cell_0.5_μm_thick_by_direct_absorption_percent": 18.5}, "ground_state": {"method": "r²SCAN", "program": "dft", "energy_above_hull_meV_per_atom": 49, "magnetic_order": "antiferromagnetic"}, "notes_on_the_results": {"notes": ["Every transition is moved up by 1.34 eV, which makes the least direct gap 2.07 eV, as in HSE06. The band gap in HSE06 is 1.98 eV, and without phonons nothing is absorbed between the two.", "The transition across r²SCAN's least direct gap is forbidden or nearly so: its Kane energy 2|p|²/m is under 0.01 eV. No transition at that point up to 3.0 eV higher has a mean Kane energy of 1 eV.", "Some polarisation reaches 1 per μm at 2.07 eV, but from 2.96 to 3.14 eV none does, and only at 3.31 eV do they all. The first polarisation lies nearly perpendicular to the ab plane and the last at 9° from a, 89° apart. In between, the strongest absorption falls back to 0.09 per μm, at 3.00 eV.", "Up to 9 eV, the mean ε₂, smoothed by 0.1 eV, has peaks of 6.9 at 2.5 eV, 6.2 at 4.2 eV and 4.0 at 5.9 eV.", "Light of 589 nm lies above the direct gap, so the index there is the real part of a complex one, which we haven't tested and which can change fast with the wavelength. The mean index doesn't rise from 656 nm to 486, where it is 2.44 and 1.99, so it has no Abbe number.", "The mean indices, the absorption, its onsets and the efficiency are from n and k averaged over the three principal polarisations, whose permittivities are the eigenvalues of the complex tensor. The electronic permittivity is the mean of those eigenvalues in the static limit, and so needn't be the mean index squared. At 589 nm the three polarisations have indices of 2.06, 2.64 and 3.79, and coefficients 4πk/λ of 0.63, 3.7 and 7.3 per μm. The onsets that are given for single polarisations are for linear ones, which needn't be these. Where the polarisations differ much, a real film or powder can be far from their mean, depending on its grains' size and orientation.", "Sunlight (AM1.5G) offers 15.1 mA/cm² above the band gap of 1.98 eV, of which a film 500 nm thick on a mirror, with no reflection at its front, absorbs 12.0 by direct transitions. With only the radiative loss of a perfect absorber with that gap, a film's efficiency would be 18.5%. That is as uncertain as the absorption near the edge.", "At photon energies where a polarisation has a negative ε₁ and an ε₂ under 0.05, it reflects light and hardly absorbs it, so its k counts as zero in the absorption, the onsets and the efficiency.", "The shift exceeds the gap that it corrects, so the strength of the absorption near the edge is uncertain. Where that absorption is strong, the index is uncertain too, even at long wavelengths. In a magnet one shift for all transitions is crude, and those within an ion's own shell, which colour many such crystals, are missing.", "The remaining notes are on the crystal's structure and ground state.", "Without a U, the gap in r²SCAN of a compound with moments on an open d shell can be several times too narrow."]}, "run_times": {"this_property": ["HSE06 single point with band energies (16 atoms, 48 k-points, bands at 6 k-points, spin-polarised): 41 s on 16 vCPUs (Intel Xeon).", "r²SCAN single point with independent-particle optics (16 atoms, 180 k-points, 127 bands, k·p interpolation between the k-points, spin-polarised): 34 s on 16 vCPUs (AMD EPYC).", "r²SCAN single point with independent-particle optics (16 atoms, 180 k-points, 1 k-point for the optics, 31 empty bands, spin-polarised): 11 s on 16 vCPUs (AMD EPYC).", "Together these used 23 vCPU-minutes."]}}